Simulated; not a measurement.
{"formula": "BaNbTeO6", "space_group": "P-31c", "property": "optical response and colour of a metal", "method": {"name": "r²SCAN", "program": "dft", "known_error": "In our tests on 21 metals, its reflectance near 633 nm missed the measured one by 4 percentage points in the median, but by 19 to 28 in copper, TiN and AuAl₂, and in an earlier test by 38 in VN."}, "notes": ["The spectrum is that of independent particles, without local fields or spin–orbit coupling. The free electrons' damping isn't calculated, but taken as 0.1 eV. The transitions between bands are smeared by 0.1 eV, and their lifetimes, which would smooth peaks and dips, are left out.", "A reflectance is a flat surface's at normal incidence, and the colour is that of its mirror reflection in daylight. They and ε are means over polarisations. The film is free-standing and has that mean ε, and the sunlight is AM1.5G. The sphere is far smaller than the wavelength, and a value for a range is a mean over photon energy. The dip is the lowest clear local minimum from 390 to 750 nm, and its place is only rough.", "Correlation, which makes the electrons of a narrow d band heavier, is left out, so the real plasma energies are probably lower.", "The lowest plasmon is taken as the first energy at which ε₁ rises through zero with an ε₂ under 2, or under 5 if that zero is sharp. The strongest peak of energy loss can lie far higher."], "caution": "The crystal's structure or ground state is in some doubt; see the notes after the results.", "structure": {"cell": {"a": 5.436, "c": 11.316}, "sites": [["Ba", "2b", 0, 0, 0], ["Nb", "2c", "1/3", "2/3", 0.25], ["Te", "2d", "2/3", "1/3", 0.25], ["O", "12i", 0.0013, 0.3987, 0.1498]], "relaxed_in": "r²SCAN", "starting_structure": "a calculated one from the Alexandria database"}, "values": {"unscreened_plasma_energy_of_free_electrons_eV": 1.86, "least_unscreened_plasma_energy_over_polarisations_eV": 0.25, "polarisation_of_plasmon_and_onset": "across c", "lowest_plasmon_eV": 0.93, "interband_onset_eV": 1.56, "width_of_clear_window_above_plasmon_eV": 0.63, "reflectance_percent": {"450 nm": 5, "550 nm": 18, "633 nm": 24, "650 nm": 24}, "permittivity_at_633_nm": {"ε1": 3.4, "ε2": 4.5}, "dip_in_reflectance": {"wavelength_nm": 460, "reflectance_percent": 5}, "interband_ε2": {"0.5 eV": 0.0, "0.75 eV": 0.0, "1 eV": 0.0, "1.25 eV": 0.0, "1.5 eV": 0.21, "2 eV": 4.3, "3 eV": 0.03, "5 eV": 1.7}, "colour_CIELAB": {"L*": 50, "a*": 1, "b*": 30, "C*": 30}, "sunlight_absorbed_by_an_opaque_piece_percent": 81, "daylight_through_a_10_nm_film_percent": 76, "width_of_hyperbolic_range_eV": 0.57, "absorption_of_a_small_sphere_in_water_um2_per_um3": {"400 to 700 nm": 9.7, "700 to 1350 nm": 1.5}, "mean_interband_ε2_from_800_to_2500_nm": 0.03}, "ground_state": {"method": "r²SCAN", "program": "dft", "energy_above_hull_meV_per_atom": 130, "magnetic_order": "none"}, "notes_on_the_results": {"notes": ["The free electrons' plasma energy is 1.86 eV (2.3 across c and 0.3 along c). The plasmon is given for light polarised across c, where the crystal conducts best. With the transitions between bands, the lowest plasmon lies at 0.93 eV, where that polarisation's ε₁ rises through zero and ε₂, with the free electrons' part, is 0.64. By axis, the lowest plasmons are: 0.93 eV across c and none under 8 eV along c.", "Up to 8 eV, the mean ε₂ of the transitions between bands has local peaks of 4.6 at 1.9 eV, 1.6 at 4.2 eV and 3.6 at 5.6 eV. For light polarised across c, the ε₂ of the transitions between bands first reaches 1 at 1.56 eV. It stays under 1 from the plasmon up to 1.56 eV, which is a clear window of 0.63 eV.", "At 633 nm, by axis, ε is 3.0 + 6.8i across c and 4.2 + 0.04i along c. Depending on the polarisation, it reflects 30% across c and 12% along c, a contrast of 18 points.", "Between 0.5 and 5 eV, a small sphere of it in water absorbs with its most prominent peak at 0.75 eV, where its cross-section for each volume is 43 μm² per μm³ and ε is −3.3 + 1.2i for the polarisation that absorbs most. The sphere's plasmon needs ε₁ near −3.5 and a small ε₂.", "From 0.3 eV, the lowest energy that is looked at, to 0.87 eV the crystal is hyperbolic: ε₁ is negative for one polarisation and positive for another, and in both larger in size than ε₂. The loss matters least at 0.55 eV, where ε is −11 + 3.0i across c and 3.8 + 0.04i along c. Its upper end is set by the negative ε₁, and just beyond it ε is −0.72 + 0.75i across c.", "The remaining notes are on the crystal's structure and ground state.", "By the formula's charges, its Te has a partly filled s shell, so in the real crystal those ions may split into two valences and open a gap. In our tests BaBiO₃, SrBiO₃ and BiO₂ were metals with one Bi site, but had gaps in lower forms with two."]}, "run_times": {"this_property": ["r²SCAN single point with independent-particle optics (18 atoms, 256 k-points, 183 bands, k·p interpolation between the k-points): 1.8 min on 4 vCPUs (AMD EPYC)."]}}